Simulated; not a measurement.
{"formula": "Ir2Cu3Zn3", "space_group": "Pmmm", "property": "electric field gradients and quadrupole couplings", "method": {"name": "r²SCAN", "program": "dft", "known_error": "These runs use's own PAW data, which differ from the ground state's."}, "notes": ["The gradients are for atoms at rest. Vzz is the tensor's principal value of largest size. A coupling is the size of eQVzz/h, for the isotope's tabulated quadrupole moment Q (Stone, IAEA, INDC(NDS)-0833, 2021). A site's number counts its element's sites in the structure's order.", "Spin–orbit coupling is left out, which can move the gradients at and beside Ir. In our tests it moved some heavy elements' by next to nothing, and Bi's in Bi₂Se₃ by over half."], "structure": {"cell": {"a": 4.054, "b": 4.095, "c": 6.2}, "sites": [["Ir", "2q", 0, 0, 0.2495], ["Cu", "1e", 0, 0.5, 0], ["Cu", "2t", 0.5, 0.5, 0.2434], ["Zn", "1b", 0.5, 0, 0], ["Zn", "1d", 0.5, 0, 0.5], ["Zn", "1g", 0, 0.5, 0.5]], "relaxed_in": "r²SCAN", "starting_structure": "a calculated one from the Alexandria database"}, "values": {"sites": {"Ir": {"Vzz_1e21_V_per_m2": 3.41, "asymmetry": 0.32, "Vzz_axis": "along a", "isotope": "191Ir", "quadrupole_coupling_size_MHz": 67.3, "highest_NQR_line_MHz": 34.2}, "Cu1": {"Vzz_1e21_V_per_m2": 4.8, "asymmetry": 0.29, "isotope": "63Cu", "quadrupole_coupling_size_MHz": 25.5, "highest_NQR_line_MHz": 12.9}, "Cu2": {"Vzz_1e21_V_per_m2": 4.52, "asymmetry": 0.38, "isotope": "63Cu", "quadrupole_coupling_size_MHz": 24.0, "highest_NQR_line_MHz": 12.3}, "Zn1": {"Vzz_1e21_V_per_m2": 6.12, "asymmetry": 0.71, "isotope": "67Zn", "quadrupole_coupling_size_MHz": 18.0, "highest_NQR_line_MHz": 5.01}, "Zn2": {"Vzz_1e21_V_per_m2": 7.15, "asymmetry": 0.56, "isotope": "67Zn", "quadrupole_coupling_size_MHz": 21.1, "highest_NQR_line_MHz": 6.01}, "Zn3": {"Vzz_1e21_V_per_m2": 7.42, "asymmetry": 0.39, "isotope": "67Zn", "quadrupole_coupling_size_MHz": 21.9, "highest_NQR_line_MHz": 6.39}}}, "ground_state": {"method": "r²SCAN", "program": "dft", "energy_above_hull_meV_per_atom": 11, "magnetic_order": "none"}, "notes_on_the_results": {"notes": ["By Löwdin's projections in the DFT code, Ir's d orbitals hold 8.52 electrons, and dxy + dx²−y² − (dxz + dyz)/2 − dz² is −0.09, with z along the axis of Vzz. These counts move charge from anions to cations, so they compare only between sites with like neighbours, and to about 0.03 electron. A positive imbalance makes Vzz more positive, but uneven p orbitals, which aren't counted, often outweigh it.", "The gradient at Ir is less sure than the known error says.", "At Cu1, Cu2, Zn1, Zn2 and Zn3, a coarser mesh of k-points may change the gradient by up to a quarter, or by 0.04 × 10²¹ V/m² where it is small."]}, "run_times": {"this_property": ["r²SCAN single point with electric field gradients (8 atoms, 3,600 k-points): 3.0 min on 4 vCPUs (Intel Xeon).", "r²SCAN single point with electric field gradients on a coarser k-mesh as a check (8 atoms, 1,694 k-points): 33 s on 4 vCPUs (Intel Xeon).", "r²SCAN single point (8 atoms, 864 k-points): 48 s on 4 vCPUs (AMD EPYC).", "Together these used 17 vCPU-minutes."]}}